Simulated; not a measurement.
{"formula": "ZnGaAlO4", "space_group": "Imma", "property": "Seebeck coefficient against doping and temperature", "of": {"carriers": "electrons"}, "method": {"name": "Boltzmann equation at a constant relaxation time, on HSE06's bands with spin–orbit coupling, as our own script fitted them to its levels and r²SCAN's", "program": "The DFT code and BoltzTraP2 26.3.1"}, "notes": ["BoltzTraP2 interpolated the bands from 420 k-points that symmetry leaves distinct, and misses further points near the edges by about 3 meV.", "Each mass is that of one parabolic band with as many electrons and the same conductivity or Seebeck coefficient.", "The values without an axis are for grains of all orientations side by side.", "While one sign of carrier conducts, the coefficient depends on how the relaxation time changes with energy, and not on its length. The second set of values has scattering in proportion to the density of states, which in doped crystals missed measurements by more, nearly always falling short, and sometimes had the wrong sign.", "The highest power factor is sought among the dopings of 10¹⁷ to 10²¹ per cm³ that give the coefficient the carriers' own sign, and leave the Fermi level within 0.5 eV of the gap.", "Doping only moves the Fermi level in the static crystal's bands, which is crude at 10²¹ per cm³. Phonon drag and polarons are left out, and whether the crystal can be so doped or so heated isn't calculated.", "The remaining notes are on the crystal's structure and ground state.", "The gap in r²SCAN is typically 20 to 30% too narrow, by our tests."], "caution": "Some of these results are doubtful; see the notes after them.", "values": {"net_doping_per_cm3": [1e+18, 1e+19, 1e+20, 1e+21], "seebeck_coefficient_microvolt_per_K": {"300 K": [-348, -163, -45, null], "600 K": [-437, -244, -87, null], "900 K": [-491, -295, -122, null]}, "seebeck_coefficient_with_scattering_by_density_of_states_microvolt_per_K": {"300 K": [-299, -125, -27, null], "600 K": [-389, -199, -56, null], "900 K": [-441, -247, -83, null]}, "seebeck_coefficient_by_axis_microvolt_per_K": {"a": {"300 K": [-348, -163, -45, null], "600 K": [-437, -244, -87, null], "900 K": [-490, -295, -122, null]}, "b": {"300 K": [-348, -163, -46, null], "600 K": [-437, -244, -87, null], "900 K": [-491, -296, -123, null]}, "c": {"300 K": [-348, -164, -45, null], "600 K": [-437, -244, -87, null], "900 K": [-491, -295, -122, null]}}, "conductivity_over_relaxation_time_1e18_per_ohm_m_s": {"300 K": [0.086, 0.86, 8.1, null], "600 K": [0.084, 0.84, 8.0, null], "900 K": [0.082, 0.82, 7.8, null]}, "conductivity_over_relaxation_time_by_axis_1e18_per_ohm_m_s": {"a": {"300 K": [0.085, 0.84, 7.9, null], "600 K": [0.082, 0.82, 7.8, null], "900 K": [0.08, 0.8, 7.6, null]}, "b": {"300 K": [0.089, 0.88, 8.3, null], "600 K": [0.087, 0.86, 8.2, null], "900 K": [0.084, 0.84, 8.1, null]}, "c": {"300 K": [0.086, 0.85, 8.0, null], "600 K": [0.084, 0.84, 7.9, null], "900 K": [0.082, 0.81, 7.8, null]}}, "fermi_level_above_the_conduction_band_bottom_eV": {"300 K": [-0.04, 0.04, 0.23, null], "600 K": [-0.13, 0.0, 0.22, null], "900 K": [-0.25, -0.06, 0.21, null]}, "conductivity_mass_in_electron_masses": {"300 K": [0.33, 0.33, 0.35, null], "600 K": [0.33, 0.34, 0.35, null], "900 K": [0.34, 0.34, 0.36, null]}, "seebeck_mass_in_electron_masses": {"300 K": [0.32, 0.32, 0.33, null], "600 K": [0.32, 0.32, 0.33, null], "900 K": [0.33, 0.33, 0.33, null]}, "highest_power_factor_over_relaxation_time_1e10_W_per_m_K2_s": {"300 K": 2.4, "600 K": 6.5, "900 K": 12}, "doping_at_that_power_factor_per_cm3": {"300 K": 2e+19, "600 K": 5e+19, "900 K": 8e+19}, "seebeck_coefficient_at_that_power_factor_microvolt_per_K": {"300 K": -130, "600 K": -131, "900 K": -134}, "gap_of_these_bands_eV": 5.1}, "structure": {"cell": {"a": 5.76, "b": 5.835, "c": 8.22}, "sites": [["Zn", "4e", 0, 0.25, 0.6266], ["Ga", "4a", 0, 0, 0], ["Al", "4c", 0.25, 0.25, 0.25], ["O", "8h", 0, 0.0309, 0.2414], ["O", "8i", 0.2298, 0.25, 0.0176]], "relaxed_in": "r²SCAN", "starting_structure": "a calculated one from the Alexandria database"}, "ground_state": {"method": "r²SCAN", "program": "dft", "energy_above_hull_meV_per_atom": 8, "magnetic_order": "none"}, "notes_on_the_results": {"notes": ["The bands are r²SCAN's, corrected by a fit to HSE06's own levels at 60 k-points. Near the edges the fit misses a point that is left out of it by about 9 meV, on average.", "The bands have a gap of 5.10 eV, against a gap of 3.92 eV in r²SCAN with spin–orbit coupling.", "Within 0.3 eV of their bottom, the conduction bands have minima at Γ (one valley).", "A null Seebeck coefficient at one doping is where the Fermi level would lie over 0.5 eV beyond the gap, which wasn't calculated."], "on_the_method": {"known_error": "In our only tests with gaps over 1 eV in r²SCAN, on three oxides and TiCoSb, whose gaps reach 2.2 eV, it fell short of all 14 measured coefficients, typically by a third."}}, "run_times": {"this_property": ["r²SCAN+SOC single point with band energies, 7 runs (14 atoms, 4×4×4 k-mesh): from 9 s (bands at 10 k-points) to 27 s (bands at 137 k-points) on 16 vCPUs (AMD EPYC), summing to 1.9 min.", "Gaussian-process model of a hybrid's correction to the bands, 4 runs: 2 to 3 s each on 4 vCPUs (AMD EPYC), summing to 9 s.", "HSE06+SOC single point with band energies, 3 runs (14 atoms, 3×3×3 k-mesh, light settings): from 56 s to 75 s (both of those: bands at 16 k-points) on 16 vCPUs (AMD EPYC), summing to 3.4 min.", "BoltzTraP2, band interpolation and Boltzmann transport (14 atoms, 12 bands, 420 irreducible k-points): 7 s on 4 vCPUs (AMD EPYC).", "BoltzTraP2, band interpolation and search for valleys (14 atoms, 12 bands, 420 irreducible k-points): 4 s on 4 vCPUs (AMD EPYC).", "Together these used 87 vCPU-minutes."]}}